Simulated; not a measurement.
{"material": "amorphous SiO₂/largely crystalline HfO₂ with an oxide layer of 50% B and 50% Ca, at 10.9×10¹⁴ cations/cm²", "family": "thinner and thicker dipole layers between amorphous silica and largely crystalline hafnia", "design": {"dopant": "B", "codopant": "Ca", "share": 50, "cations": 12}, "added_cations_1e14_per_cm2": {"B": 5.44, "Ca": 5.44}, "method": "Learned potentials made this structure. NEP89 quenched the two films, and PET-MAD relaxed them, and then, with every mass set to 25 u, melted the middle of the stack at 5000 K, held it at 3200 K for 4.5 ps, cooled it to 1400 K in 9 ps and then to 100 K, and relaxed it. r²SCAN at 500 eV (PAW, Γ point, dipole correction) then relaxed it for up to 12 steps, towards 0.12 eV/Å. Atoms tagged 0 stayed where the potentials put them, and those tagged 2 moved as one body. The undoped stacks' and crystalline oxides' values were calculated beforehand in the DFT code, with the same PAW files. A threshold shift is the vacuum step of a blank, which is the same stack with a layer of HfO₂, less this stack's. The blank's layer has as many cations as this one. What HSE06 adds to the blank is taken from a blank with eight. No cell was tested for whether bonds still join the silica to the hafnia.", "check_against_measurements": "At this dose the method failed its check. With La, Al and Y, mean shifts from the blank were 0.37 V off, where predicting no shift gives 0.29, though the three came out in the measured order. From the stack with no layer, which wasn't the check's zero, they were 0.20 V off. The measured values were interpolated or scaled from other doses, and the other elements and quantities are unchecked at this one. No measured shift was compared for B. No measured shift was compared for Ca.", "limits": "There is no silicon channel, gate metal or fixed charge, and the layer was put at the interface by hand. The potentials have no explicit long-range electrostatics. PET-MAD's energies favour large dipoles more than r²SCAN's do, so it probably exaggerates differences between layers. The slab's free faces can set its gap. The melt's height is fixed by an assumed volume for each oxide, which the added thickness mostly repeats.", "note": "This is one small glass. Its step scatters from glass to glass by 0.6 to 1.2 V, depending on the layer, so only the mean of many is a prediction. A state's shares are as the DFT code divides it among the atoms, and another division would give other shares.", "zero_of_the_shifts": "The blank only adds HfO₂ to HfO₂, which should shift nothing, yet its vacuum step lies 0.41 ± 0.05 V from that of the stack with no layer, for an unknown cause. So the zero of these shifts is unsure by about that much, and those from the blank were mostly more negative than the measured ones.", "threshold_shift_of_all_cells_V": {"mean": -0.853, "standard_error": 0.074, "cells": 128, "mean_from_the_stack_with_no_layer": -0.443}, "r2SCAN": {"vacuum_step_hafnia_less_silica_eV": -0.705, "slab_gap_eV": 4.313, "highest_filled_state_shares": {"Si": 0.0, "O": 0.94, "Hf": 0.0, "B": 0.03, "Ca": 0.03}, "lowest_empty_state_shares": {"Si": 0.0, "O": 0.39, "Hf": 0.61, "B": 0.0, "Ca": 0.0}, "threshold_shift_V": -1.371, "largest_force_left_eV_per_angstrom": 0.118, "dopants": {"B": {"effective_coordination_number": 2.87, "oxygen_bond_angstrom": 1.374, "share_of_its_oxygens_on_Si": 0.07, "share_of_its_oxygens_on_Hf": 0.27}, "Ca": {"effective_coordination_number": 5.03, "oxygen_bond_angstrom": 2.382, "share_of_its_oxygens_on_Si": 0.25, "share_of_its_oxygens_on_Hf": 0.38}}, "Si_O_Si_bridges": 45, "oxygens_on_one_Si": 6, "O_O_bonds": 0}, "structure_from_the_learned_potentials": {"cell_angstrom": [10.5, 10.5, 30.0], "elements": "Si Si Si O O Si O Si O O O O O Si O Si O Si O O O Si O O Si O O O O O Si Si Si O Si Si O Si O O O O Si O Si O O O O O Si Si O O O Si Si O O O Si O O Si O O O O O O O O Hf O O O Hf O O O O O O O O O O O Hf Hf O O O O Hf O Hf Hf Hf Hf Hf O O O O Hf O Hf O Hf Hf O O O O Hf O O Hf O Hf Hf Hf O O Hf Hf O Hf Hf O O O O Hf O O O O O O O O O B Ca B O Ca Ca O O O O Ca O Ca O B O O O B O O B O Ca B O O", "tags": "100000100111101010100010000011111100110000011010001111111110111101101000122212212212222111111221112121211212122211211122211221112212212111221221111111111111111111111111111", "positions_angstrom": [[4.209, 6.161, 12.067], [4.351, 6.326, 9.0], [2.448, 8.462, 8.151], [2.838, 4.144, 6.311], [7.627, 9.33, 5.453], [5.653, 1.527, 7.9], [5.175, 0.748, 9.216], [7.677, 0.293, 6.148], [6.146, 0.677, 6.581], [0.534, 4.192, 12.661], [7.775, 7.622, 12.344], [3.841, 6.291, 10.509], [3.862, 7.572, 12.787], [7.079, 5.138, 6.253], [8.72, 10.097, 11.98], [1.261, 4.443, 6.561], [2.012, 3.849, 10.535], [0.442, 7.311, 6.502], [4.44, 9.37, 10.954], [1.574, 8.473, 6.768], [0.241, 3.421, 5.76], [9.214, 2.897, 6.076], [8.42, 4.965, 12.325], [8.537, 1.519, 5.417], [8.112, 7.9, 6.083], [5.745, 7.101, 8.842], [7.882, 7.853, 7.704], [10.353, 6.924, 7.952], [9.884, 3.917, 10.318], [0.574, 0.676, 11.818], [0.207, 7.412, 9.51], [9.481, 0.948, 11.446], [7.403, 6.141, 11.763], [0.746, 6.082, 10.229], [7.291, 6.694, 8.693], [4.309, 4.074, 6.99], [5.414, 9.595, 13.492], [9.159, 8.492, 12.046], [3.362, 9.729, 8.499], [4.557, 2.524, 7.302], [8.149, 4.062, 5.692], [8.451, 0.153, 7.565], [8.473, 1.536, 8.434], [9.667, 8.12, 10.534], [3.961, 10.411, 9.82], [7.405, 5.312, 7.845], [1.405, 8.478, 9.392], [3.285, 7.091, 8.065], [7.002, 2.208, 8.504], [9.685, 7.836, 5.649], [4.215, 9.187, 12.58], [9.58, 3.873, 11.922], [7.761, 6.27, 10.175], [3.232, 4.956, 12.651], [9.084, 2.341, 12.222], [0.138, 9.834, 17.421], [2.19, 0.924, 11.931], [9.129, 1.148, 9.88], [0.441, 9.519, 19.007], [4.376, 4.826, 8.424], [2.089, 3.881, 12.159], [5.838, 5.822, 12.138], [2.487, 2.369, 12.634], [0.775, 4.54, 9.744], [0.984, 4.418, 8.18], [2.855, 0.899, 10.472], [6.286, 9.426, 16.42], [9.368, 2.627, 7.674], [10.038, 8.25, 13.354], [7.318, 6.586, 5.519], [1.026, 5.926, 5.923], [5.529, 4.662, 6.064], [1.58, 10.055, 20.566], [3.768, 6.452, 22.761], [6.255, 1.206, 24.52], [3.768, 9.951, 22.762], [6.546, 2.988, 20.439], [6.298, 6.452, 22.563], [1.05, 6.448, 22.584], [7.94, 6.465, 18.86], [6.254, 4.703, 24.517], [3.456, 1.198, 24.58], [7.908, 2.914, 18.791], [8.695, 8.2, 24.583], [1.01, 4.698, 24.54], [6.255, 8.208, 24.513], [9.025, 2.945, 22.768], [10.421, 3.101, 18.948], [6.7, 9.893, 20.464], [3.843, 8.171, 19.233], [5.153, 8.202, 20.911], [2.434, 4.673, 20.627], [10.373, 4.72, 20.929], [6.297, 9.959, 22.559], [2.307, 6.449, 24.163], [6.08, 4.889, 16.194], [1.274, 6.467, 20.473], [9.136, 4.747, 19.232], [10.142, 1.197, 23.063], [9.167, 1.345, 19.27], [7.548, 9.95, 24.148], [10.356, 8.055, 20.948], [1.052, 9.95, 22.582], [8.279, 9.968, 19.118], [5.206, 6.494, 18.85], [2.307, 2.948, 24.163], [0.122, 4.501, 15.855], [10.14, 4.697, 23.066], [7.701, 8.144, 20.738], [7.548, 6.45, 24.15], [2.307, 9.949, 24.164], [9.024, 9.948, 22.766], [9.705, 8.541, 17.093], [5.247, 3.166, 18.872], [6.3, 2.948, 22.56], [1.304, 3.024, 20.419], [9.199, 0.389, 14.8], [5.17, 1.184, 20.759], [7.548, 2.946, 24.149], [3.455, 8.199, 24.58], [4.886, 4.702, 23.044], [3.865, 4.822, 19.114], [6.522, 6.47, 20.42], [1.052, 2.943, 22.581], [3.77, 2.95, 22.764], [9.196, 8.082, 19.247], [3.972, 1.442, 19.142], [5.135, 4.764, 20.869], [4.885, 8.203, 23.042], [4.887, 1.201, 23.043], [2.498, 1.396, 20.692], [1.011, 8.2, 24.54], [8.694, 4.696, 24.581], [10.444, 6.345, 18.924], [10.141, 8.199, 23.065], [4.528, 3.085, 15.852], [7.657, 1.264, 20.727], [9.967, 0.79, 17.478], [1.011, 1.201, 24.54], [8.697, 1.196, 24.582], [10.469, 1.163, 20.835], [9.025, 6.449, 22.771], [3.454, 4.701, 24.578], [7.688, 4.696, 20.655], [2.293, 8.565, 16.394], [0.825, 9.899, 14.313], [7.378, 5.442, 16.094], [0.687, 1.684, 15.064], [5.388, 7.251, 16.544], [2.005, 3.141, 16.238], [3.127, 10.094, 19.138], [3.443, 8.316, 17.093], [8.387, 4.623, 16.666], [2.678, 2.978, 18.645], [7.406, 9.491, 14.474], [5.383, 0.815, 17.665], [10.172, 6.859, 15.496], [5.684, 9.261, 18.717], [9.441, 3.904, 15.977], [2.677, 6.505, 18.989], [1.574, 9.826, 16.636], [8.999, 2.653, 15.59], [5.801, 10.005, 17.516], [7.59, 6.639, 15.579], [3.823, 5.066, 16.968], [9.839, 1.537, 15.153], [2.442, 8.226, 20.767], [6.657, 2.537, 16.792], [4.728, 4.313, 16.297], [1.716, 7.853, 15.42], [2.797, 10.161, 12.824]]}, "structure_after_r2SCAN": {"cell_angstrom": [10.5, 10.5, 30.0], "elements": "Si Si Si O O Si O Si O O O O O Si O Si O Si O O O Si O O Si O O O O O Si Si Si O Si Si O Si O O O O Si O Si O O O O O Si Si O O O Si Si O O O Si O O Si O O O O O O O O Hf O O O Hf O O O O O O O O O O O Hf Hf O O O O Hf O Hf Hf Hf Hf Hf O O O O Hf O Hf O Hf Hf O O O O Hf O O Hf O Hf Hf Hf O O Hf Hf O Hf Hf O O O O Hf O O O O O O O O O B Ca B O Ca Ca O O O O Ca O Ca O B O O O B O O B O Ca B O O", "tags": "100000100111101010100010000011111100110000011010001111111110111101101000122212212212222111111221112121211212122211211122211221112212212111221221111111111111111111111111111", "positions_angstrom": [[4.2, 6.178, 12.063], [4.351, 6.326, 9.0], [2.448, 8.462, 8.151], [2.838, 4.144, 6.311], [7.627, 9.33, 5.453], [5.653, 1.527, 7.9], [5.184, 0.734, 9.21], [7.677, 0.293, 6.148], [6.146, 0.677, 6.581], [0.538, 4.223, 12.637], [7.692, 7.662, 12.254], [3.834, 6.31, 10.506], [3.858, 7.586, 12.788], [7.079, 5.138, 6.253], [8.68, 10.136, 11.884], [1.261, 4.443, 6.561], [2.022, 3.878, 10.521], [0.442, 7.311, 6.502], [4.416, 9.368, 10.942], [1.574, 8.473, 6.768], [0.241, 3.421, 5.76], [9.214, 2.897, 6.076], [8.421, 4.999, 12.329], [8.537, 1.519, 5.417], [8.112, 7.9, 6.083], [5.745, 7.101, 8.842], [7.882, 7.853, 7.704], [10.353, 6.924, 7.952], [9.884, 3.942, 10.307], [0.565, 0.692, 11.786], [0.196, 7.427, 9.5], [9.47, 0.984, 11.425], [7.377, 6.145, 11.745], [0.734, 6.106, 10.232], [7.291, 6.694, 8.693], [4.309, 4.074, 6.99], [5.4, 9.628, 13.455], [9.07, 8.532, 11.956], [3.362, 9.729, 8.499], [4.557, 2.524, 7.302], [8.149, 4.062, 5.692], [8.451, 0.153, 7.565], [8.473, 1.536, 8.434], [9.609, 8.14, 10.459], [3.958, 10.415, 9.815], [7.405, 5.312, 7.845], [1.404, 8.481, 9.39], [3.285, 7.091, 8.065], [7.002, 2.208, 8.504], [9.685, 7.836, 5.649], [4.195, 9.206, 12.57], [9.58, 3.906, 11.911], [7.756, 6.235, 10.162], [3.223, 4.977, 12.647], [9.078, 2.375, 12.196], [-0.269, 9.908, 17.18], [2.185, 0.944, 11.908], [9.161, 1.184, 9.856], [-0.016, 9.502, 18.75], [4.376, 4.826, 8.424], [2.091, 3.904, 12.143], [5.821, 5.81, 12.127], [2.471, 2.386, 12.612], [0.776, 4.565, 9.742], [0.984, 4.418, 8.18], [2.865, 0.924, 10.454], [5.979, 9.555, 16.3], [9.368, 2.627, 7.674], [9.934, 8.271, 13.262], [7.318, 6.586, 5.519], [1.026, 5.926, 5.923], [5.529, 4.662, 6.064], [1.076, 10.173, 20.314], [3.248, 6.563, 22.499], [5.735, 1.316, 24.258], [3.248, 10.062, 22.5], [6.042, 3.097, 20.178], [5.778, 6.563, 22.301], [0.53, 6.559, 22.322], [7.412, 6.586, 18.566], [5.734, 4.814, 24.255], [2.936, 1.309, 24.319], [7.391, 3.012, 18.519], [8.175, 8.311, 24.321], [0.49, 4.809, 24.278], [5.735, 8.319, 24.251], [8.504, 3.056, 22.506], [9.905, 3.226, 18.694], [6.223, 10.018, 20.228], [3.345, 8.288, 19.031], [4.655, 8.309, 20.673], [1.922, 4.797, 20.366], [9.859, 4.846, 20.657], [5.777, 10.07, 22.297], [1.787, 6.56, 23.902], [5.702, 5.08, 16.011], [0.753, 6.59, 20.208], [8.628, 4.863, 18.952], [9.622, 1.308, 22.801], [8.676, 1.468, 18.999], [7.028, 10.061, 23.886], [9.818, 8.144, 20.689], [0.532, 10.061, 22.32], [7.795, 10.09, 18.844], [4.703, 6.614, 18.635], [1.786, 3.058, 23.901], [-0.241, 4.596, 15.663], [9.619, 4.808, 22.804], [7.203, 8.258, 20.465], [7.028, 6.56, 23.888], [1.787, 10.06, 23.902], [8.504, 10.059, 22.504], [9.247, 8.678, 16.761], [4.74, 3.271, 18.615], [5.779, 3.059, 22.298], [0.797, 3.15, 20.157], [9.033, 0.418, 14.637], [4.673, 1.301, 20.5], [7.027, 3.057, 23.887], [2.935, 8.31, 24.318], [4.366, 4.812, 22.782], [3.366, 4.945, 18.87], [6.029, 6.58, 20.178], [0.532, 3.054, 22.319], [3.25, 3.061, 22.502], [8.686, 8.195, 18.976], [3.462, 1.554, 18.902], [4.626, 4.87, 20.609], [4.365, 8.314, 22.78], [4.367, 1.312, 22.781], [1.996, 1.528, 20.439], [0.491, 8.311, 24.278], [8.174, 4.807, 24.319], [9.932, 6.46, 18.633], [9.62, 8.31, 22.804], [4.198, 3.263, 15.544], [7.173, 1.383, 20.474], [9.626, 0.886, 17.297], [0.491, 1.312, 24.278], [8.177, 1.307, 24.32], [9.971, 1.255, 20.551], [8.505, 6.56, 22.509], [2.934, 4.812, 24.316], [7.184, 4.808, 20.379], [1.97, 8.643, 16.214], [0.652, 9.981, 14.16], [7.031, 5.549, 15.859], [0.449, 1.795, 14.896], [5.115, 7.394, 16.454], [1.698, 3.333, 15.981], [2.621, 10.206, 18.907], [3.13, 8.446, 16.898], [7.992, 4.661, 16.405], [2.176, 3.104, 18.386], [7.337, 9.386, 14.554], [4.874, 0.924, 17.408], [9.939, 6.909, 15.332], [5.189, 9.398, 18.519], [9.097, 3.961, 15.765], [2.167, 6.634, 18.727], [1.202, 9.87, 16.46], [8.717, 2.691, 15.388], [5.359, 10.136, 17.324], [7.295, 6.743, 15.351], [3.412, 5.168, 16.725], [9.608, 1.603, 14.986], [1.923, 8.34, 20.541], [6.18, 2.621, 16.538], [4.362, 4.477, 16.046], [1.443, 7.906, 15.239], [2.774, 10.177, 12.794]]}, "run_times": ["melt and quench of 2 cells with the learned potential PET-MAD, 64 runs (171 atoms): 2,069 to 6,524 s each on 4 vCPUs (AMD EPYC, Intel Xeon).", "r²SCAN relaxation, 128 runs (171 atoms): 123 to 849 s each on 16 vCPUs (AMD EPYC, Intel Xeon).", "HSE06 single point, 4 runs (171 atoms): 473 to 707 s each on 16 vCPUs (AMD EPYC)."]}